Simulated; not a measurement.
{"formula": "Fr2AgAlF6", "space_group": "Fm-3m", "property": "band gap", "method": {"name": "HSE06, without phonons or spin–orbit coupling, but for the values that name the coupling", "program": "dft"}, "notes": ["The change that spin–orbit coupling makes to the gap is from HSE06 made self-consistent with it.", "The remaining notes are on the crystal's structure and ground state.", "Nearly all the compounds of Fr from which the hull is built are copies of like elements' compounds, so a missing competing phase is likelier than usual."], "values": {"band_gap_eV": 5.53, "gap_type": "direct", "valence_top_at": "Γ", "conduction_bottom_at": "Γ", "least_direct_gap_eV": 5.53, "band_gap_with_spin_orbit_eV": 5.44, "least_direct_gap_with_spin_orbit_eV": 5.44}, "structure": {"cell": {"a": 8.813}, "sites": [["Fr", "8c", 0.25, 0.25, 0.25], ["Ag", "4a", 0, 0, 0], ["Al", "4b", 0.5, 0.5, 0.5], ["F", "24e", 0.2918, 0, 0]], "relaxed_in": "r²SCAN", "starting_structure": "a guess, made by putting other elements into another crystal's structure, with its cell estimated from like compounds, by learned potentials and a fit to DFT's volumes"}, "ground_state": {"method": "r²SCAN", "program": "dft", "energy_above_hull_meV_per_atom": 0, "band_gap_eV": 4.03, "band_gap_with_spin_orbit_eV": 3.95, "magnetic_order": "none"}, "notes_on_the_results": {"notes": ["The valence bands are as high at X, to within 0.01 eV."], "on_the_method": {"known_error": "In our tests on ten ionic halides to which it gave 4 to 6 eV, HSE06 was 1.1 to 2.6 eV narrower than the measured band gap."}}, "run_times": {"this_property": ["HSE06 single point with band energies, 2 runs (10 atoms, 3×3×3 k-mesh): 4 s (bands at 1 k-point) and 8 s (bands at 3 k-points) on 16 vCPUs.", "HSE06+SOC single point with band energies (10 atoms, 3×3×3 k-mesh, bands at 1 k-point): 2.1 min on 32 vCPUs (Intel Xeon).", "Together these used 71 vCPU-minutes."]}}